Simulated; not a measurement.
{"series": "Ions by the loss of F from MOF, in the gas", "what_changes": "the central atom, M", "about": "These values are gathered from the members' own records, and the series may have further members that aren't given here. A pair of members is compared in the methods that have both. The methods disagree on it if two put it in opposite orders, each by more than any stated margin, and it's otherwise too close to tell if one is within that margin. Signs are counted likewise. A percentage is null where the mean size is within the margin. Agreement between methods doesn't show that they're right.", "quantities": [{"quantity": "the threshold at 0 K of dissociative attachment, with the electron on what is lost, in eV", "methods_and_checks": ["A threshold is the least energy that an electron has to bring for the parts at rest, with no barrier or resonance calculated, and a negative one means that the step gives out energy. Single points in PySCF, in a triple-zeta basis with diffuse functions (quadruple zeta for CCSD(T)), on ωB97X-D3(BJ) structures, with a shared spin–orbit shift and, unless the value is vertical, zero-point energy. A member may never have been made. Each ion has the lowest form that any start reached. Other isomers weren't searched for, and may lie lower. Thresholds of attachment aren't checked against measurements."], "members": [{"member": "e⁻ + ScOF → ScO + F⁻", "ωB97M-V": 2.76, "PBE0-D3(BJ)": 2.68, "r²SCAN-D4": 2.82, "B2GP-PLYP-D3(BJ)": 2.61, "CCSD(T)": 2.7}, {"member": "e⁻ + YOF → YO + F⁻", "ωB97M-V": 2.66, "PBE0-D3(BJ)": 2.57, "r²SCAN-D4": 2.68, "B2GP-PLYP-D3(BJ)": 2.5, "CCSD(T)": 2.53}, {"member": "e⁻ + LaOF → LaO + F⁻", "ωB97M-V": 2.87, "PBE0-D3(BJ)": 2.79, "r²SCAN-D4": 2.91, "B2GP-PLYP-D3(BJ)": 2.68, "CCSD(T)": 2.69}, {"member": "e⁻ + LuOF → LuO + F⁻", "PBE0-D3(BJ)": 2.32, "r²SCAN-D4": 2.48, "B2GP-PLYP-D3(BJ)": 2.27, "CCSD(T)": 2.34}, {"member": "e⁻ + TiOF → TiO + F⁻", "note": "In r²SCAN-D4, TiOF slid away from the electronic state that it started in.", "ωB97M-V": 2.61, "B2GP-PLYP-D3(BJ)": 2.44, "CCSD(T)": 2.57}, {"member": "e⁻ + ZrOF → ZrO + F⁻", "note": "The methods disagree on the spin of ZrO: the triplet is lower in PBE0-D3(BJ) and r²SCAN-D4, by up to 0.09 eV. The relaxed ZrO is taken as the singlet in every method. In ωB97M-V, ZrO is a mixture of spins (⟨S²⟩ is 0.49, against 0.00 for a pure singlet), and no energy is corrected for that.", "ωB97M-V": 2.95, "PBE0-D3(BJ)": 3.05, "r²SCAN-D4": 3.12, "B2GP-PLYP-D3(BJ)": 2.95, "CCSD(T)": 2.91}, {"member": "e⁻ + HfOF → HfO + F⁻", "ωB97M-V": 2.38, "PBE0-D3(BJ)": 2.66, "r²SCAN-D4": 3.04, "B2GP-PLYP-D3(BJ)": 2.43, "CCSD(T)": 2.36}, {"member": "e⁻ + VOF → VO + F⁻", "ωB97M-V": 2.45, "PBE0-D3(BJ)": 2.25, "r²SCAN-D4": 2.26, "B2GP-PLYP-D3(BJ)": 2.31, "CCSD(T)": 2.4}, {"member": "e⁻ + NbOF → NbO + F⁻", "ωB97M-V": 2.52, "PBE0-D3(BJ)": 2.41, "B2GP-PLYP-D3(BJ)": 2.44, "CCSD(T)": 2.43}, {"member": "e⁻ + TaOF → TaO + F⁻", "note": "In ωB97M-V, TaOF is a mixture of spins (⟨S²⟩ is 0.41, against 0.00 for a pure singlet), and no energy is corrected for that.", "PBE0-D3(BJ)": 2.72, "r²SCAN-D4": 2.87, "B2GP-PLYP-D3(BJ)": 2.48, "CCSD(T)": 2.5}, {"member": "e⁻ + CrOF → CrO + F⁻", "note": "In the reference determinant of B2GP-PLYP-D3(BJ), CrOF is a mixture of spins (⟨S²⟩ is 4.19, against 3.75 for a pure quartet), which makes B2GP-PLYP-D3(BJ) less sure. In the reference determinant of B2GP-PLYP-D3(BJ), CrO is a mixture of spins (⟨S²⟩ is 6.56, against 6.00 for a pure quintet), which makes B2GP-PLYP-D3(BJ) less sure.", "ωB97M-V": 2.26, "PBE0-D3(BJ)": 2.2, "r²SCAN-D4": 2.39, "B2GP-PLYP-D3(BJ)": 2.38, "CCSD(T)": 2.49}, {"member": "e⁻ + MoOF → MoO + F⁻", "ωB97M-V": 2.68, "PBE0-D3(BJ)": 2.63, "r²SCAN-D4": 2.71, "B2GP-PLYP-D3(BJ)": 2.7, "CCSD(T)": 2.71}, {"member": "e⁻ + WOF → WO + F⁻", "note": "The methods disagree on the spin of WO: the singlet is lower in r²SCAN-D4, by up to 0.03 eV. The relaxed WO is taken as the triplet in every method.", "ωB97M-V": 2.44, "PBE0-D3(BJ)": 2.76, "r²SCAN-D4": 3.04, "B2GP-PLYP-D3(BJ)": 2.44, "CCSD(T)": 2.39}, {"member": "e⁻ + MnOF → MnO + F⁻", "note": "In ωB97M-V, MnOF is a mixture of spins (⟨S²⟩ is 6.76, against 6.00 for a pure quintet), and no energy is corrected for that.", "ωB97M-V": 1.6, "PBE0-D3(BJ)": 1.5, "r²SCAN-D4": 1.34, "B2GP-PLYP-D3(BJ)": 1.71, "CCSD(T)": 1.53}, {"member": "e⁻ + ReOF → ReO + F⁻", "note": "The methods disagree on the spin of ReO: the doublet is lower in r²SCAN-D4, by up to 0.04 eV. The relaxed ReO is taken as the quartet in every method. The methods disagree on the spin of ReO: the sextet is lower in PBE0-D3(BJ) and r²SCAN-D4, by up to 0.15 eV. The relaxed ReO is taken as the quartet in every method. Its own record has more doubts."}, {"member": "e⁻ + FeOF → FeO + F⁻", "note": "The quartet of FeOF lies too close to its sextet to be sure of its spin.", "ωB97M-V": 1.58, "PBE0-D3(BJ)": 1.68, "r²SCAN-D4": 1.73, "CCSD(T)": 1.92}, {"member": "e⁻ + RuOF → RuO + F⁻", "note": "The methods disagree on the spin of RuOF: the quartet is lower in r²SCAN-D4, by up to 0.03 eV. The relaxed RuOF is taken as the doublet in every method. In the reference determinant of B2GP-PLYP-D3(BJ), RuOF is a mixture of spins (⟨S²⟩ is 0.97, against 0.75 for a pure doublet), which makes B2GP-PLYP-D3(BJ) less sure.", "ωB97M-V": 1.46, "PBE0-D3(BJ)": 1.19, "r²SCAN-D4": 1.21, "B2GP-PLYP-D3(BJ)": 1.31, "CCSD(T)": 1.5}, {"member": "e⁻ + OsOF → OsO + F⁻", "note": "The methods disagree on the spin of OsO: the triplet is lower in B2GP-PLYP-D3(BJ), by up to 0.03 eV. The relaxed OsO is taken as the singlet in every method. The methods disagree on the spin of OsO: the quintet is lower in PBE0-D3(BJ) and r²SCAN-D4, by up to 0.13 eV. The relaxed OsO is taken as the singlet in every method. Its own record has more doubts."}, {"member": "e⁻ + CoOF → CoO + F⁻", "note": "In the reference determinant of B2GP-PLYP-D3(BJ), CoO is a mixture of spins (⟨S²⟩ is 4.24, against 3.75 for a pure quartet), which makes B2GP-PLYP-D3(BJ) less sure.", "ωB97M-V": 1.58, "PBE0-D3(BJ)": 1.8, "r²SCAN-D4": 1.92, "B2GP-PLYP-D3(BJ)": 2.33, "CCSD(T)": 1.73}, {"member": "e⁻ + RhOF → RhO + F⁻", "ωB97M-V": 0.79, "PBE0-D3(BJ)": 0.78, "r²SCAN-D4": 0.87, "B2GP-PLYP-D3(BJ)": 0.62, "CCSD(T)": 0.79}, {"member": "e⁻ + IrOF → IrO + F⁻", "note": "The methods disagree on the spin of IrO: the doublet is lower in r²SCAN-D4, by up to 0.04 eV. The relaxed IrO is taken as the quartet in every method. ωB97M-V is 0.38 eV from CCSD(T) for this value, so the main value is unsure.", "ωB97M-V": 1.8, "PBE0-D3(BJ)": 1.78, "r²SCAN-D4": 2.14, "B2GP-PLYP-D3(BJ)": 2.0, "CCSD(T)": 2.18}, {"member": "e⁻ + NiOF → NiO + F⁻", "note": "The double hybrid lies 0.81 eV outside the other functionals' range for this value. Either side may be wrong, as where one determinant describes a species badly. In the reference determinant of B2GP-PLYP-D3(BJ), NiO is a mixture of spins (⟨S²⟩ is 2.47, against 2.00 for a pure triplet), which makes B2GP-PLYP-D3(BJ) less sure.", "ωB97M-V": 1.17, "PBE0-D3(BJ)": 1.32, "r²SCAN-D4": 1.43, "B2GP-PLYP-D3(BJ)": 2.24, "CCSD(T)": 1.22}, {"member": "e⁻ + PdOF → PdO + F⁻", "ωB97M-V": 0.27, "PBE0-D3(BJ)": 0.54, "r²SCAN-D4": 0.95, "B2GP-PLYP-D3(BJ)": 0.52, "CCSD(T)": 0.57}, {"member": "e⁻ + PtOF → PtO + F⁻", "note": "The methods disagree on the spin of PtOF: the doublet is lower in r²SCAN-D4, by up to 0.22 eV. The relaxed PtOF is taken as the quartet in every method.", "ωB97M-V": 0.7, "PBE0-D3(BJ)": 0.68, "r²SCAN-D4": 0.62, "B2GP-PLYP-D3(BJ)": 0.33, "CCSD(T)": 0.42}, {"member": "e⁻ + BOF → BO + F⁻", "ωB97M-V": 3.65, "PBE0-D3(BJ)": 3.58, "r²SCAN-D4": 3.47, "B2GP-PLYP-D3(BJ)": 3.51, "CCSD(T)": 3.5}, {"member": "e⁻ + AlOF → AlO + F⁻", "ωB97M-V": 2.54, "PBE0-D3(BJ)": 2.45, "r²SCAN-D4": 2.51, "B2GP-PLYP-D3(BJ)": 2.72, "CCSD(T)": 2.65}, {"member": "e⁻ + GaOF → GaO + F⁻", "ωB97M-V": 1.24, "PBE0-D3(BJ)": 1.27, "r²SCAN-D4": 1.34, "B2GP-PLYP-D3(BJ)": 1.52, "CCSD(T)": 1.41}, {"member": "e⁻ + InOF → InO + F⁻", "ωB97M-V": 0.54, "PBE0-D3(BJ)": 0.6, "r²SCAN-D4": 0.82, "B2GP-PLYP-D3(BJ)": 0.7, "CCSD(T)": 0.77}, {"member": "e⁻ + FCO → CO + F⁻", "ωB97M-V": -1.87, "PBE0-D3(BJ)": -1.42, "r²SCAN-D4": -1.35, "B2GP-PLYP-D3(BJ)": -1.85, "CCSD(T)": -1.94}, {"member": "e⁻ + SiOF → SiO + F⁻", "ωB97M-V": 0.14, "PBE0-D3(BJ)": 0.44, "r²SCAN-D4": 0.61, "B2GP-PLYP-D3(BJ)": 0.22, "CCSD(T)": 0.2}, {"member": "e⁻ + GeOF → GeO + F⁻", "ωB97M-V": -0.74, "PBE0-D3(BJ)": -0.53, "r²SCAN-D4": -0.44, "B2GP-PLYP-D3(BJ)": -1.06, "CCSD(T)": -0.87}, {"member": "e⁻ + SnOF → SnO + F⁻", "ωB97M-V": -0.22, "PBE0-D3(BJ)": -0.14, "r²SCAN-D4": -0.13, "B2GP-PLYP-D3(BJ)": -0.61, "CCSD(T)": -0.52}, {"member": "e⁻ + PbOF → PbO + F⁻", "note": "ωB97M-V is 0.37 eV from CCSD(T) for this value, so the main value is unsure.", "ωB97M-V": -0.38, "PBE0-D3(BJ)": -0.32, "r²SCAN-D4": -0.31, "B2GP-PLYP-D3(BJ)": -0.85, "CCSD(T)": -0.76}, {"member": "e⁻ + POF → PO + F⁻", "ωB97M-V": 2.35, "PBE0-D3(BJ)": 2.26, "B2GP-PLYP-D3(BJ)": 2.16, "CCSD(T)": 2.24}, {"member": "e⁻ + AsOF → AsO + F⁻", "ωB97M-V": 1.51, "PBE0-D3(BJ)": 1.51, "r²SCAN-D4": 1.57, "B2GP-PLYP-D3(BJ)": 1.42, "CCSD(T)": 1.5}, {"member": "e⁻ + SbOF → SbO + F⁻", "ωB97M-V": 1.32, "PBE0-D3(BJ)": 1.34, "r²SCAN-D4": 1.41, "B2GP-PLYP-D3(BJ)": 1.26, "CCSD(T)": 1.36}, {"member": "e⁻ + BiOF → BiO + F⁻", "ωB97M-V": 0.57, "PBE0-D3(BJ)": 0.61, "r²SCAN-D4": 0.69, "B2GP-PLYP-D3(BJ)": 0.52, "CCSD(T)": 0.6}, {"member": "e⁻ + SOF → SO + F⁻", "ωB97M-V": 0.38, "PBE0-D3(BJ)": 0.4, "r²SCAN-D4": 0.39, "B2GP-PLYP-D3(BJ)": 0.18, "CCSD(T)": 0.26}, {"member": "e⁻ + SeOF → SeO + F⁻", "ωB97M-V": 0.08, "PBE0-D3(BJ)": 0.14, "r²SCAN-D4": 0.16, "B2GP-PLYP-D3(BJ)": -0.06, "CCSD(T)": 0.07}, {"member": "e⁻ + TeOF → TeO + F⁻", "ωB97M-V": 0.36, "PBE0-D3(BJ)": 0.38, "r²SCAN-D4": 0.42, "B2GP-PLYP-D3(BJ)": 0.21, "CCSD(T)": 0.39}, {"member": "e⁻ + ClOF → ClO + F⁻", "ωB97M-V": -1.8, "PBE0-D3(BJ)": -1.71, "r²SCAN-D4": -1.6, "B2GP-PLYP-D3(BJ)": -1.83, "CCSD(T)": -1.8}]}, {"quantity": "the threshold at 0 K of dissociative ionisation, in eV", "methods_and_checks": ["A threshold is the least energy that an electron has to bring for the parts at rest, with no barrier or resonance calculated, and a negative one means that the step gives out energy. Single points in PySCF, in a triple-zeta basis with diffuse functions (quadruple zeta for CCSD(T)), on ωB97X-D3(BJ) structures, with a shared spin–orbit shift and, unless the value is vertical, zero-point energy. A member may never have been made. Each ion has the lowest form that any start reached. Other isomers weren't searched for, and may lie lower. The check that follows covers only the members that are marked as within it. On 16 measured thresholds of dissociative ionisation (of halomethanes, three hydrides and three carbonyls), ωB97M-V is off by a mean of 0.25 eV (2.1%), which passes the limit of 3% that was set beforehand, as do its trends."], "members": [{"member": "e⁻ + YOF → YO⁺ + F + 2 e⁻", "ωB97M-V": 11.99, "PBE0-D3(BJ)": 11.91, "r²SCAN-D4": 12.03, "B2GP-PLYP-D3(BJ)": 11.98, "CCSD(T)": 11.99}, {"member": "e⁻ + LaOF → LaO⁺ + F + 2 e⁻", "ωB97M-V": 11.32, "PBE0-D3(BJ)": 11.29, "r²SCAN-D4": 11.42, "B2GP-PLYP-D3(BJ)": 11.33, "CCSD(T)": 11.28}, {"member": "e⁻ + LuOF → LuO⁺ + F + 2 e⁻", "ωB97M-V": 12.53, "PBE0-D3(BJ)": 12.42, "r²SCAN-D4": 12.62, "B2GP-PLYP-D3(BJ)": 12.45, "CCSD(T)": 12.4}, {"member": "e⁻ + TiOF → TiO⁺ + F + 2 e⁻", "note": "In r²SCAN-D4, TiOF slid away from the electronic state that it started in.", "ωB97M-V": 12.71, "PBE0-D3(BJ)": 12.64, "r²SCAN-D4": 12.86, "B2GP-PLYP-D3(BJ)": 12.6, "CCSD(T)": 12.76}, {"member": "e⁻ + ZrOF → ZrO⁺ + F + 2 e⁻", "ωB97M-V": 12.96, "PBE0-D3(BJ)": 12.98, "r²SCAN-D4": 13.18, "B2GP-PLYP-D3(BJ)": 13.07, "CCSD(T)": 13.14}, {"member": "e⁻ + HfOF → HfO⁺ + F + 2 e⁻", "ωB97M-V": 13.69, "PBE0-D3(BJ)": 13.62, "r²SCAN-D4": 13.92, "B2GP-PLYP-D3(BJ)": 13.56, "CCSD(T)": 13.56}, {"member": "e⁻ + VOF → VO⁺ + F + 2 e⁻", "ωB97M-V": 12.98, "PBE0-D3(BJ)": 12.93, "r²SCAN-D4": 13.15, "B2GP-PLYP-D3(BJ)": 12.89, "CCSD(T)": 13.02}, {"member": "e⁻ + NbOF → NbO⁺ + F + 2 e⁻", "ωB97M-V": 12.83, "PBE0-D3(BJ)": 12.89, "r²SCAN-D4": 13.32, "B2GP-PLYP-D3(BJ)": 12.9, "CCSD(T)": 12.96}, {"member": "e⁻ + TaOF → TaO⁺ + F + 2 e⁻", "note": "In ωB97M-V, TaOF is a mixture of spins (⟨S²⟩ is 0.41, against 0.00 for a pure singlet), and no energy is corrected for that.", "ωB97M-V": 13.97, "PBE0-D3(BJ)": 13.74, "r²SCAN-D4": 13.93, "B2GP-PLYP-D3(BJ)": 13.73, "CCSD(T)": 13.84}, {"member": "e⁻ + CrOF → CrO⁺ + F + 2 e⁻", "note": "In the reference determinant of B2GP-PLYP-D3(BJ), CrOF is a mixture of spins (⟨S²⟩ is 4.19, against 3.75 for a pure quartet), which makes B2GP-PLYP-D3(BJ) less sure. In the reference determinant of CCSD(T), CrO⁺ is a mixture of spins (⟨S²⟩ is 4.21, against 3.75 for a pure quartet), which makes CCSD(T) and B2GP-PLYP-D3(BJ) less sure.", "ωB97M-V": 13.61, "PBE0-D3(BJ)": 13.66, "r²SCAN-D4": 14.09, "B2GP-PLYP-D3(BJ)": 13.96, "CCSD(T)": 13.95}, {"member": "e⁻ + MoOF → MoO⁺ + F + 2 e⁻", "note": "The methods disagree on the spin of MoO⁺: the doublet is lower in ωB97M-V, by up to 0.10 eV. The relaxed MoO⁺ is taken as the quartet in every method.", "ωB97M-V": 13.55, "PBE0-D3(BJ)": 13.48, "r²SCAN-D4": 13.67, "B2GP-PLYP-D3(BJ)": 13.44, "CCSD(T)": 13.47}, {"member": "e⁻ + WOF → WO⁺ + F + 2 e⁻", "ωB97M-V": 13.84, "PBE0-D3(BJ)": 13.72, "r²SCAN-D4": 13.91, "B2GP-PLYP-D3(BJ)": 13.68, "CCSD(T)": 13.69}, {"member": "e⁻ + MnOF → MnO⁺ + F + 2 e⁻", "note": "In ωB97M-V, MnOF is a mixture of spins (⟨S²⟩ is 6.76, against 6.00 for a pure quintet), and no energy is corrected for that. In ωB97M-V, MnO⁺ is a mixture of spins (⟨S²⟩ is 6.81, against 6.00 for a pure quintet), and no energy is corrected for that.", "ωB97M-V": 13.42, "PBE0-D3(BJ)": 13.35, "r²SCAN-D4": 13.59, "B2GP-PLYP-D3(BJ)": 13.39, "CCSD(T)": 13.54}, {"member": "e⁻ + ReOF → ReO⁺ + F + 2 e⁻", "note": "The methods disagree on the spin of ReO⁺: the triplet is lower in B2GP-PLYP-D3(BJ), by up to 0.37 eV. The relaxed ReO⁺ is taken as the quintet in every method. The methods disagree on the spin of ReO⁺: the singlet is lower in B2GP-PLYP-D3(BJ), by up to 0.14 eV. The relaxed ReO⁺ is taken as the quintet in every method.", "ωB97M-V": 14.51, "PBE0-D3(BJ)": 14.19, "r²SCAN-D4": 14.43, "B2GP-PLYP-D3(BJ)": 14.65, "CCSD(T)": 14.27}, {"member": "e⁻ + FeOF → FeO⁺ + F + 2 e⁻", "note": "The quartet of FeOF lies too close to its sextet to be sure of its spin.", "ωB97M-V": 13.58, "PBE0-D3(BJ)": 13.52, "r²SCAN-D4": 13.71, "B2GP-PLYP-D3(BJ)": 13.54, "CCSD(T)": 13.72}, {"member": "e⁻ + RuOF → RuO⁺ + F + 2 e⁻", "note": "The methods disagree on the spin of RuOF: the quartet is lower in r²SCAN-D4, by up to 0.03 eV. The relaxed RuOF is taken as the doublet in every method. The methods disagree on the spin of RuO⁺: the quartet is lower in PBE0-D3(BJ) and r²SCAN-D4, by up to 0.39 eV. The relaxed RuO⁺ is taken as the doublet in every method. Its own record has more doubts.", "ωB97M-V": 13.13, "PBE0-D3(BJ)": 13.22, "r²SCAN-D4": 13.64, "B2GP-PLYP-D3(BJ)": 13.1, "CCSD(T)": 13.37}, {"member": "e⁻ + OsOF → OsO⁺ + F + 2 e⁻", "note": "The quartet of OsO⁺ lies too close to its sextet to be sure of its spin. The doublet of OsO⁺ lies too close to its sextet to be sure of its spin.", "ωB97M-V": 14.47, "PBE0-D3(BJ)": 14.0, "r²SCAN-D4": 14.04, "B2GP-PLYP-D3(BJ)": 14.34, "CCSD(T)": 14.23}, {"member": "e⁻ + CoOF → CoO⁺ + F + 2 e⁻", "ωB97M-V": 13.62, "PBE0-D3(BJ)": 13.6, "r²SCAN-D4": 13.86, "B2GP-PLYP-D3(BJ)": 13.76, "CCSD(T)": 13.75}, {"member": "e⁻ + RhOF → RhO⁺ + F + 2 e⁻", "ωB97M-V": 12.72, "PBE0-D3(BJ)": 12.73, "r²SCAN-D4": 12.99, "B2GP-PLYP-D3(BJ)": 12.66, "CCSD(T)": 12.78}, {"member": "e⁻ + IrOF → IrO⁺ + F + 2 e⁻", "note": "CCSD(T) is unsure, since its triples move it by 0.70 eV for this value.", "ωB97M-V": 14.49, "PBE0-D3(BJ)": 14.28, "r²SCAN-D4": 14.58, "B2GP-PLYP-D3(BJ)": 14.81, "CCSD(T)": 14.78}, {"member": "e⁻ + NiOF → NiO⁺ + F + 2 e⁻", "ωB97M-V": 13.59, "PBE0-D3(BJ)": 13.62, "r²SCAN-D4": 13.99, "B2GP-PLYP-D3(BJ)": 13.96, "CCSD(T)": 13.76}, {"member": "e⁻ + PdOF → PdO⁺ + F + 2 e⁻", "ωB97M-V": 12.5, "PBE0-D3(BJ)": 12.61, "r²SCAN-D4": 12.99, "B2GP-PLYP-D3(BJ)": 12.87, "CCSD(T)": 12.71}, {"member": "e⁻ + PtOF → PtO⁺ + F + 2 e⁻", "note": "The methods disagree on the spin of PtOF: the doublet is lower in r²SCAN-D4, by up to 0.22 eV. The relaxed PtOF is taken as the quartet in every method.", "ωB97M-V": 13.66, "PBE0-D3(BJ)": 13.69, "r²SCAN-D4": 13.97, "B2GP-PLYP-D3(BJ)": 13.8, "CCSD(T)": 13.7}, {"member": "e⁻ + BOF → BO⁺ + F + 2 e⁻", "ωB97M-V": 19.95, "PBE0-D3(BJ)": 20.03, "r²SCAN-D4": 20.04, "B2GP-PLYP-D3(BJ)": 19.91, "CCSD(T)": 19.86}, {"member": "e⁻ + GaOF → GaO⁺ + F + 2 e⁻", "note": "ωB97M-V is 0.42 eV from CCSD(T) for this value, so the main value is unsure.", "ωB97M-V": 14.38, "PBE0-D3(BJ)": 14.27, "r²SCAN-D4": 14.59, "B2GP-PLYP-D3(BJ)": 14.71, "CCSD(T)": 14.79}, {"member": "e⁻ + InOF → InO⁺ (as loosely held pieces) + F + 2 e⁻", "note": "InO⁺ has 1 stretched or broken In–O bond (2.92 Å). Without the long bond, its pieces are In (Hirshfeld charge +0.88) and O (Hirshfeld charge +0.12). So this value isn't comparable with an intact ion's. CCSD(T) is unsure, since its triples move it by 0.63 eV for this value.", "ωB97M-V": 12.79, "PBE0-D3(BJ)": 12.7, "r²SCAN-D4": 13.24, "B2GP-PLYP-D3(BJ)": 12.87, "CCSD(T)": 12.96}, {"member": "e⁻ + FCO → CO⁺ + F + 2 e⁻", "ωB97M-V": 15.68, "PBE0-D3(BJ)": 15.78, "r²SCAN-D4": 15.77, "B2GP-PLYP-D3(BJ)": 15.53, "CCSD(T)": 15.4}, {"member": "e⁻ + SiOF → SiO⁺ + F + 2 e⁻", "ωB97M-V": 14.97, "PBE0-D3(BJ)": 15.07, "r²SCAN-D4": 15.23, "B2GP-PLYP-D3(BJ)": 15.2, "CCSD(T)": 15.1}, {"member": "e⁻ + GeOF → GeO⁺ + F + 2 e⁻", "ωB97M-V": 13.29, "PBE0-D3(BJ)": 13.39, "r²SCAN-D4": 13.73, "B2GP-PLYP-D3(BJ)": 13.29, "CCSD(T)": 13.53}, {"member": "e⁻ + SnOF → SnO⁺ + F + 2 e⁻", "ωB97M-V": 12.56, "PBE0-D3(BJ)": 12.5, "r²SCAN-D4": 12.75, "B2GP-PLYP-D3(BJ)": 12.53, "CCSD(T)": 12.61}, {"member": "e⁻ + PbOF → PbO⁺ + F + 2 e⁻", "ωB97M-V": 11.92, "PBE0-D3(BJ)": 11.86, "r²SCAN-D4": 12.08, "B2GP-PLYP-D3(BJ)": 11.89, "CCSD(T)": 11.94}, {"member": "e⁻ + POF → PO⁺ + F + 2 e⁻", "ωB97M-V": 13.98, "PBE0-D3(BJ)": 14.09, "r²SCAN-D4": 14.19, "B2GP-PLYP-D3(BJ)": 13.9, "CCSD(T)": 13.94}, {"member": "e⁻ + AsOF → AsO⁺ + F + 2 e⁻", "ωB97M-V": 13.17, "PBE0-D3(BJ)": 13.22, "r²SCAN-D4": 13.36, "B2GP-PLYP-D3(BJ)": 13.04, "CCSD(T)": 13.11}, {"member": "e⁻ + SbOF → SbO⁺ + F + 2 e⁻", "ωB97M-V": 12.79, "PBE0-D3(BJ)": 12.75, "r²SCAN-D4": 12.91, "B2GP-PLYP-D3(BJ)": 12.58, "CCSD(T)": 12.69}, {"member": "e⁻ + BiOF → BiO⁺ + F + 2 e⁻", "ωB97M-V": 12.14, "PBE0-D3(BJ)": 12.1, "r²SCAN-D4": 12.25, "B2GP-PLYP-D3(BJ)": 11.9, "CCSD(T)": 11.97}, {"member": "e⁻ + SOF → SO⁺ + F + 2 e⁻", "ωB97M-V": 14.01, "PBE0-D3(BJ)": 14.15, "r²SCAN-D4": 14.26, "B2GP-PLYP-D3(BJ)": 13.86, "CCSD(T)": 13.86}, {"member": "e⁻ + SeOF → SeO⁺ + F + 2 e⁻", "ωB97M-V": 13.41, "PBE0-D3(BJ)": 13.5, "r²SCAN-D4": 13.62, "B2GP-PLYP-D3(BJ)": 13.17, "CCSD(T)": 13.27}, {"member": "e⁻ + TeOF → TeO⁺ + F + 2 e⁻", "ωB97M-V": 13.02, "PBE0-D3(BJ)": 13.04, "r²SCAN-D4": 13.16, "B2GP-PLYP-D3(BJ)": 12.71, "CCSD(T)": 12.88}, {"member": "e⁻ + ClOF → ClO⁺ + F + 2 e⁻", "ωB97M-V": 12.35, "PBE0-D3(BJ)": 12.3, "r²SCAN-D4": 12.36, "B2GP-PLYP-D3(BJ)": 12.25, "CCSD(T)": 12.34}], "agreement": {"margin": 0.05, "all methods": {"on_each_member's_sign": {"agree": 39, "disagree": 0}, "on_each_pair's_order": {"agree": 646, "disagree": 43, "too_close_to_tell": 52}}, "PBE0-D3(BJ) against ωB97M-V": {"on_each_member's_sign": {"agree": 39, "disagree": 0}, "on_each_pair's_order": {"agree": 693, "disagree": 5, "too_close_to_tell": 43}, "mean_difference": -0.0318, "mean_absolute_difference_as_percent_of_the_mean_size": 0.7, "mean_absolute_difference_in_changes_between_members_as_percent_of_their_mean_size": 10.0}, "r²SCAN-D4 against ωB97M-V": {"on_each_member's_sign": {"agree": 39, "disagree": 0}, "on_each_pair's_order": {"agree": 671, "disagree": 24, "too_close_to_tell": 46}, "mean_difference": 0.188, "mean_absolute_difference_as_percent_of_the_mean_size": 1.6, "mean_absolute_difference_in_changes_between_members_as_percent_of_their_mean_size": 14.7}, "B2GP-PLYP-D3(BJ) against ωB97M-V": {"on_each_member's_sign": {"agree": 39, "disagree": 0}, "on_each_pair's_order": {"agree": 671, "disagree": 28, "too_close_to_tell": 42}, "mean_difference": -0.00692, "mean_absolute_difference_as_percent_of_the_mean_size": 1.1, "mean_absolute_difference_in_changes_between_members_as_percent_of_their_mean_size": 15.5}, "CCSD(T) against ωB97M-V": {"on_each_member's_sign": {"agree": 39, "disagree": 0}, "on_each_pair's_order": {"agree": 678, "disagree": 22, "too_close_to_tell": 41}, "mean_difference": 0.0215, "mean_absolute_difference_as_percent_of_the_mean_size": 1.0, "mean_absolute_difference_in_changes_between_members_as_percent_of_their_mean_size": 15.0}}}, {"quantity": "the threshold at 0 K of dissociative attachment, with the electron on what remains, in eV", "methods_and_checks": ["A threshold is the least energy that an electron has to bring for the parts at rest, with no barrier or resonance calculated, and a negative one means that the step gives out energy. Single points in PySCF, in a triple-zeta basis with diffuse functions (quadruple zeta for CCSD(T)), on ωB97X-D3(BJ) structures, with a shared spin–orbit shift and, unless the value is vertical, zero-point energy. A member may never have been made. Each ion has the lowest form that any start reached. Other isomers weren't searched for, and may lie lower. Thresholds of attachment aren't checked against measurements."], "members": [{"member": "e⁻ + YOF → YO⁻ + F", "ωB97M-V": 4.68, "PBE0-D3(BJ)": 4.6, "r²SCAN-D4": 4.88, "B2GP-PLYP-D3(BJ)": 4.6, "CCSD(T)": 4.5}, {"member": "e⁻ + LaOF → LaO⁻ + F", "ωB97M-V": 5.23, "PBE0-D3(BJ)": 5.11, "r²SCAN-D4": 5.4, "B2GP-PLYP-D3(BJ)": 5.09, "CCSD(T)": 5.02}, {"member": "e⁻ + LuOF → LuO⁻ + F", "ωB97M-V": 4.11, "PBE0-D3(BJ)": 4.05, "r²SCAN-D4": 4.38, "B2GP-PLYP-D3(BJ)": 4.11, "CCSD(T)": 4.05}, {"member": "e⁻ + TiOF → TiO⁻ + F", "note": "In r²SCAN-D4, TiOF slid away from the electronic state that it started in.", "ωB97M-V": 4.72, "PBE0-D3(BJ)": 4.64, "r²SCAN-D4": 4.9, "B2GP-PLYP-D3(BJ)": 4.7, "CCSD(T)": 4.59}, {"member": "e⁻ + ZrOF → ZrO⁻ + F", "ωB97M-V": 5.16, "PBE0-D3(BJ)": 5.14, "r²SCAN-D4": 5.33, "B2GP-PLYP-D3(BJ)": 5.23, "CCSD(T)": 5.06}, {"member": "e⁻ + HfOF → HfO⁻ + F", "ωB97M-V": 5.19, "PBE0-D3(BJ)": 5.18, "r²SCAN-D4": 5.34, "B2GP-PLYP-D3(BJ)": 5.32, "CCSD(T)": 5.12}, {"member": "e⁻ + VOF → VO⁻ + F", "note": "In the reference determinant of CCSD(T), VO⁻ is a mixture of spins (⟨S²⟩ is 2.18, against 2.00 for a pure triplet), which makes CCSD(T) and B2GP-PLYP-D3(BJ) less sure.", "ωB97M-V": 4.64, "PBE0-D3(BJ)": 4.54, "r²SCAN-D4": 4.69, "B2GP-PLYP-D3(BJ)": 4.7, "CCSD(T)": 4.54}, {"member": "e⁻ + NbOF → NbO⁻ + F", "note": "In the reference determinant of B2GP-PLYP-D3(BJ), NbO⁻ is a mixture of spins (⟨S²⟩ is 2.24, against 2.00 for a pure triplet), which makes B2GP-PLYP-D3(BJ) less sure.", "ωB97M-V": 4.7, "PBE0-D3(BJ)": 4.7, "r²SCAN-D4": 4.98, "B2GP-PLYP-D3(BJ)": 4.77, "CCSD(T)": 4.51}, {"member": "e⁻ + TaOF → TaO⁻ + F", "note": "In ωB97M-V, TaOF is a mixture of spins (⟨S²⟩ is 0.41, against 0.00 for a pure singlet), and no energy is corrected for that. Its own record has more doubts.", "ωB97M-V": 5.11, "PBE0-D3(BJ)": 4.99, "r²SCAN-D4": 5.28, "B2GP-PLYP-D3(BJ)": 5.17, "CCSD(T)": 4.98}, {"member": "e⁻ + CrOF → CrO⁻ + F", "note": "The methods disagree on the spin of CrO⁻: the quartet is lower in ωB97M-V, by up to 0.02 eV. The relaxed CrO⁻ is taken as the sextet in every method. In the reference determinant of B2GP-PLYP-D3(BJ), CrOF is a mixture of spins (⟨S²⟩ is 4.19, against 3.75 for a pure quartet), which makes B2GP-PLYP-D3(BJ) less sure.", "ωB97M-V": 4.43, "PBE0-D3(BJ)": 4.27, "r²SCAN-D4": 4.42, "B2GP-PLYP-D3(BJ)": 4.25, "CCSD(T)": 4.68}, {"member": "e⁻ + MoOF → MoO⁻ + F", "note": "The methods disagree on the spin of MoO⁻: the sextet is lower in PBE0-D3(BJ) and r²SCAN-D4, by up to 0.23 eV. The relaxed MoO⁻ is taken as the quartet in every method.", "ωB97M-V": 4.83, "PBE0-D3(BJ)": 4.93, "r²SCAN-D4": 5.12, "B2GP-PLYP-D3(BJ)": 5.0, "CCSD(T)": 4.82}, {"member": "e⁻ + WOF → WO⁻ + F", "ωB97M-V": 4.79, "PBE0-D3(BJ)": 4.93, "r²SCAN-D4": 5.16, "B2GP-PLYP-D3(BJ)": 4.96, "CCSD(T)": 4.8}, {"member": "e⁻ + MnOF → MnO⁻ + F", "note": "In ωB97M-V, MnOF is a mixture of spins (⟨S²⟩ is 6.76, against 6.00 for a pure quintet), and no energy is corrected for that. In the reference determinant of CCSD(T), MnO⁻ is a mixture of spins (⟨S²⟩ is 6.64, against 6.00 for a pure quintet), which makes CCSD(T) and B2GP-PLYP-D3(BJ) less sure.", "ωB97M-V": 3.45, "PBE0-D3(BJ)": 3.55, "r²SCAN-D4": 3.54, "B2GP-PLYP-D3(BJ)": 3.51, "CCSD(T)": 3.51}, {"member": "e⁻ + ReOF → ReO⁻ + F", "ωB97M-V": 4.28, "PBE0-D3(BJ)": 4.28, "r²SCAN-D4": 4.6, "B2GP-PLYP-D3(BJ)": 4.41, "CCSD(T)": 4.25}, {"member": "e⁻ + FeOF → FeO⁻ + F", "note": "ωB97M-V is 0.42 eV from CCSD(T) for this value, so the main value is unsure. The quartet of FeOF lies too close to its sextet to be sure of its spin. Its own record has more doubts.", "ωB97M-V": 3.33, "PBE0-D3(BJ)": 3.51, "r²SCAN-D4": 3.64, "B2GP-PLYP-D3(BJ)": 3.76, "CCSD(T)": 3.75}, {"member": "e⁻ + RuOF → RuO⁻ + F", "note": "The methods disagree on the spin of RuOF: the quartet is lower in r²SCAN-D4, by up to 0.03 eV. The relaxed RuOF is taken as the doublet in every method. In the reference determinant of B2GP-PLYP-D3(BJ), RuOF is a mixture of spins (⟨S²⟩ is 0.97, against 0.75 for a pure doublet), which makes B2GP-PLYP-D3(BJ) less sure. Its own record has more doubts.", "ωB97M-V": 3.48, "PBE0-D3(BJ)": 3.23, "r²SCAN-D4": 3.23, "B2GP-PLYP-D3(BJ)": 3.49, "CCSD(T)": 3.39}, {"member": "e⁻ + OsOF → OsO⁻ + F", "ωB97M-V": 3.44, "PBE0-D3(BJ)": 3.21, "r²SCAN-D4": 3.1, "B2GP-PLYP-D3(BJ)": 3.41, "CCSD(T)": 3.31}, {"member": "e⁻ + CoOF → CoO⁻ + F", "note": "The triplet of CoO⁻ lies too close to its quintet to be sure of its spin.", "ωB97M-V": 3.41, "PBE0-D3(BJ)": 3.45, "r²SCAN-D4": 3.63, "B2GP-PLYP-D3(BJ)": 3.74, "CCSD(T)": 3.51}, {"member": "e⁻ + RhOF → RhO⁻ + F", "note": "In the reference determinant of CCSD(T), RhO⁻ is a mixture of spins (⟨S²⟩ is 2.23, against 2.00 for a pure triplet), which makes CCSD(T) less sure.", "ωB97M-V": 2.92, "PBE0-D3(BJ)": 2.69, "r²SCAN-D4": 2.62, "B2GP-PLYP-D3(BJ)": 2.53, "CCSD(T)": 2.57}, {"member": "e⁻ + IrOF → IrO⁻ + F", "ωB97M-V": 3.24, "PBE0-D3(BJ)": 3.03, "r²SCAN-D4": 3.21, "B2GP-PLYP-D3(BJ)": 3.33, "CCSD(T)": 3.33}, {"member": "e⁻ + NiOF → NiO⁻ + F", "note": "The doublet of NiO⁻ lies too close to its quartet to be sure of its spin.", "ωB97M-V": 3.13, "PBE0-D3(BJ)": 3.08, "r²SCAN-D4": 3.23, "B2GP-PLYP-D3(BJ)": 3.62, "CCSD(T)": 3.14}, {"member": "e⁻ + PdOF → PdO⁻ + F", "note": "In the reference determinant of B2GP-PLYP-D3(BJ), PdO⁻ is a mixture of spins (⟨S²⟩ is 1.48, against 0.75 for a pure doublet), which makes B2GP-PLYP-D3(BJ) less sure.", "ωB97M-V": 2.2, "PBE0-D3(BJ)": 2.22, "B2GP-PLYP-D3(BJ)": 2.54, "CCSD(T)": 2.08}, {"member": "e⁻ + PtOF → PtO⁻ + F", "note": "The methods disagree on the spin of PtOF: the doublet is lower in r²SCAN-D4, by up to 0.22 eV. The relaxed PtOF is taken as the quartet in every method. ωB97M-V is 0.36 eV from CCSD(T) for this value, so the main value is unsure.", "ωB97M-V": 1.93, "PBE0-D3(BJ)": 1.82, "r²SCAN-D4": 1.83, "B2GP-PLYP-D3(BJ)": 1.64, "CCSD(T)": 1.57}, {"member": "e⁻ + BOF → BO⁻ + F", "ωB97M-V": 4.32, "PBE0-D3(BJ)": 4.39, "r²SCAN-D4": 4.45, "B2GP-PLYP-D3(BJ)": 4.41, "CCSD(T)": 4.31}, {"member": "e⁻ + GaOF → GaO⁻ + F", "ωB97M-V": 2.06, "PBE0-D3(BJ)": 2.1, "r²SCAN-D4": 2.19, "B2GP-PLYP-D3(BJ)": 2.13, "CCSD(T)": 2.11}, {"member": "e⁻ + InOF → InO⁻ + F", "ωB97M-V": 1.78, "PBE0-D3(BJ)": 1.76, "r²SCAN-D4": 1.87, "B2GP-PLYP-D3(BJ)": 1.65, "CCSD(T)": 1.7}, {"member": "e⁻ + SiOF → SiO⁻ + F", "ωB97M-V": 3.48, "PBE0-D3(BJ)": 3.41, "r²SCAN-D4": 3.6, "B2GP-PLYP-D3(BJ)": 3.53, "CCSD(T)": 3.46}, {"member": "e⁻ + GeOF → GeO⁻ + F", "ωB97M-V": 2.38, "PBE0-D3(BJ)": 2.34, "B2GP-PLYP-D3(BJ)": 2.11, "CCSD(T)": 2.28}, {"member": "e⁻ + SnOF → SnO⁻ + F", "ωB97M-V": 2.47, "PBE0-D3(BJ)": 2.35, "r²SCAN-D4": 2.39, "B2GP-PLYP-D3(BJ)": 2.18}, {"member": "e⁻ + PbOF → PbO⁻ + F", "ωB97M-V": 2.15, "PBE0-D3(BJ)": 2.04, "r²SCAN-D4": 2.08, "B2GP-PLYP-D3(BJ)": 1.79, "CCSD(T)": 1.85}, {"member": "e⁻ + POF → PO⁻ + F", "ωB97M-V": 4.63, "PBE0-D3(BJ)": 4.24, "r²SCAN-D4": 4.26, "B2GP-PLYP-D3(BJ)": 4.46, "CCSD(T)": 4.52}, {"member": "e⁻ + AsOF → AsO⁻ + F", "ωB97M-V": 3.56, "PBE0-D3(BJ)": 3.32, "r²SCAN-D4": 3.38, "B2GP-PLYP-D3(BJ)": 3.54, "CCSD(T)": 3.6}, {"member": "e⁻ + SbOF → SbO⁻ + F", "ωB97M-V": 3.14, "PBE0-D3(BJ)": 2.95, "r²SCAN-D4": 3.05, "B2GP-PLYP-D3(BJ)": 3.2, "CCSD(T)": 3.24}, {"member": "e⁻ + BiOF → BiO⁻ + F", "ωB97M-V": 2.62, "PBE0-D3(BJ)": 2.49, "r²SCAN-D4": 2.59, "B2GP-PLYP-D3(BJ)": 2.73, "CCSD(T)": 2.76}, {"member": "e⁻ + SOF → SO⁻ + F", "ωB97M-V": 2.59, "r²SCAN-D4": 2.69, "B2GP-PLYP-D3(BJ)": 2.52, "CCSD(T)": 2.52}, {"member": "e⁻ + SeOF → SeO⁻ + F", "ωB97M-V": 1.98, "PBE0-D3(BJ)": 1.96, "r²SCAN-D4": 2.11, "B2GP-PLYP-D3(BJ)": 1.98, "CCSD(T)": 1.99}, {"member": "e⁻ + TeOF → TeO⁻ + F", "ωB97M-V": 1.95, "PBE0-D3(BJ)": 1.91, "r²SCAN-D4": 2.09, "B2GP-PLYP-D3(BJ)": 2.04, "CCSD(T)": 2.04}, {"member": "e⁻ + ClOF → ClO⁻ + F", "ωB97M-V": -0.66, "PBE0-D3(BJ)": -0.56, "r²SCAN-D4": -0.37, "B2GP-PLYP-D3(BJ)": -0.73, "CCSD(T)": -0.72}]}]}